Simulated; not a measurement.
{"formula": "Y4Ir", "space_group": "I4/m", "property": "Bader charges", "method": {"name": "r²SCAN, with Bader's analysis of the density", "program": "our DFT code", "known_error": "In our tests on over 100 crystals, our DFT code's and VASP's mean charges of an element differed by 0.01 e in the median, and by about 0.3 e at most, in perchlorates, where our DFT code's match a calculation with all the electrons."}, "notes": ["A Bader charge is not an oxidation state: in a salt it's usually smaller, and in an alloy it also counts how the atoms share the space.", "Our own script averages the atoms' charges, and gives any maximum of the density on a bond between two like atoms of a non-metal or metalloid to those atoms.", "Electrons between the atoms, as in an electride, count as an atom's unless the density has a maximum there.", "The values leave out spin–orbit coupling."], "caution": "The crystal's structure or ground state is in some doubt; see the notes after the results.", "structure": {"cell": {"a": 8.895, "c": 3.57}, "sites": [["Y", "8h", 0.2458, 0.4282, 0], ["Ir", "2a", 0, 0, 0]], "relaxed_in": "r²SCAN", "starting_structure": "a calculated one from the Alexandria database"}, "values": {"mean_charges_e": {"Y": 0.75, "Ir": -3.01}, "mean_basin_volumes_Å3": {"Y": 25.8, "Ir": 38.1}}, "ground_state": {"method": "r²SCAN", "program": "our DFT code", "energy_above_hull_meV_per_atom": 78, "magnetic_order": "antiferromagnetic"}, "notes_on_the_results": {"notes": ["The remaining notes are on the crystal's structure and ground state.", "DFT often gives a metal weak moments that the real one lacks, so this one's may not be real."]}, "run_times": {"this_property": ["Our DFT code, r²SCAN single point with Bader charges, 2 runs (10 atoms, 324 k-points, spin-polarised): 43 s to 1.8 min each on 16 vCPUs (Intel Xeon)."]}}